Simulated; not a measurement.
{"material": "amorphous SiO₂/largely crystalline HfO₂ with an oxide layer of 50% Ge and 50% Ho", "family": "dipole layers between amorphous silica and largely crystalline hafnia", "design": {"dopant": "Ho", "codopant": "Ge", "share": 50}, "added_cations_1e14_per_cm2": {"Ge": 3.63, "Ho": 3.63}, "method": "Learned potentials made this structure. NEP89 quenched the two films, and PET-MAD relaxed them, and then, with every mass set to 25 u, melted the middle of the stack at 5000 K, held it at 3200 K for 4.5 ps, cooled it to 1400 K in 9 ps and then to 100 K, and relaxed it. r²SCAN in our DFT code at 500 eV (PAW, Γ point, dipole correction) then relaxed it for up to 12 steps, towards 0.12 eV/Å. Atoms tagged 0 stayed where the potentials put them, and those tagged 2 moved as one body. The undoped stacks' and crystalline oxides' values were calculated beforehand in our DFT code, with the same PAW files. A threshold shift is the vacuum step of a blank, which is the same stack with a layer of HfO₂, less this stack's. The learned potential is poor for open 4f shells, so it melted Y in place of Ho, and only the DFT relaxation tells the two apart. There Ho is trivalent, with its 4f electrons held in the core, so their levels are left out of the gap.", "check_against_measurements": "This method missed its check: for six elements, differences between mean shifts were 0.32 V off, where 0.25 was allowed and predicting no change gives 0.44. That supports a large change's direction, and not its size. The other quantities are unchecked. No measured shift was compared for Ge. No measured shift was compared for Ho.", "limits": "There is no silicon channel, gate metal or fixed charge, and the layer was put at the interface by hand. The potentials have no explicit long-range electrostatics. PET-MAD's energies favour large dipoles more than r²SCAN's do, so it probably exaggerates differences between layers. The slab's free faces can set its gap. The melt's height is fixed by an assumed volume for each oxide, which the added thickness mostly repeats.", "note": "This is one small glass. Its step scatters from glass to glass by 0.6 to 1.2 V, depending on the layer, so only the mean of many is a prediction. A state's shares are as our DFT code divides it among the atoms, and another division would give other shares.", "caution": "Some of these results are doubtful; see the notes after them.", "zero_of_the_shifts": "The blank only adds HfO₂ to HfO₂, which should shift nothing, yet its vacuum step lies 0.26 ± 0.05 V from that of the stack with no layer, for an unknown cause. So the zero of these shifts is unsure by about that much, and those from the blank were mostly more negative than the measured ones. This layer's mean shift is negative from the blank and positive from the stack with no layer, so the calculation doesn't show which way it moves a threshold.", "threshold_shift_of_all_cells_V": {"mean": -0.225, "standard_error": 0.069, "cells": 126, "mean_from_the_stack_with_no_layer": 0.033}, "r2SCAN": {"vacuum_step_hafnia_less_silica_eV": -0.509, "slab_gap_eV": 4.203, "highest_filled_state_shares": {"Si": 0.0, "O": 0.95, "Hf": 0.05, "Ge": 0.0, "Ho": 0.0}, "lowest_empty_state_shares": {"Si": 0.04, "O": 0.59, "Hf": 0.08, "Ge": 0.22, "Ho": 0.07}, "threshold_shift_V": -1.324, "largest_force_left_eV_per_angstrom": 0.116, "dopants": {"Ge": {"effective_coordination_number": 4.08, "oxygen_bond_angstrom": 1.779, "share_of_its_oxygens_on_Si": 0.27, "share_of_its_oxygens_on_Hf": 0.47}, "Ho": {"effective_coordination_number": 4.79, "oxygen_bond_angstrom": 2.247, "share_of_its_oxygens_on_Si": 0.42, "share_of_its_oxygens_on_Hf": 0.37}}, "Si_O_Si_bridges": 43, "oxygens_on_one_Si": 10, "O_O_bonds": 0}, "structure_from_the_learned_potentials": {"cell_angstrom": [10.5, 10.5, 29.0], "elements": "Si O O O O Si O Si O O O O O O O O Si O O O O Si Si O Si Si Si Si O O O O O O O O O Si O O O Si Si O O O Si O Si Si Si Si O O Si O O O O O O O Si Si O O Si Si O Si O O Hf O O O Hf O O Hf O Hf Hf Hf O O O Hf Hf Hf O O O O O O O O O O O Hf O Hf Hf O O O Hf Hf O Hf O Hf O O O O O Hf Hf O O O O O Hf O O O O Hf Hf O Hf O O O O O O O Hf Hf Ge Ge O O O O Ho O O Ge O Ho O O O Ge O O O Ho O Ho", "tags": "1111100110011010000000000111011101111111110010011001101101101011000000012121111111212112121212121221222211211111112122222122211122122111222212221111111111111111111111", "positions_angstrom": [[1.33, 9.012, 13.225], [6.209, 2.275, 12.243], [8.378, 9.806, 12.98], [2.045, 7.486, 13.269], [4.061, 10.256, 10.34], [8.188, 0.898, 6.703], [1.486, 5.811, 5.054], [2.821, 0.355, 11.147], [1.309, 6.334, 16.575], [5.612, 6.841, 7.05], [10.018, 4.666, 8.313], [8.013, 3.075, 9.891], [0.877, 2.497, 13.572], [2.063, 1.444, 7.674], [8.689, 9.148, 10.402], [3.98, 1.221, 5.725], [5.26, 0.381, 6.296], [0.76, 6.857, 7.369], [5.217, 0.581, 7.896], [10.128, 4.132, 5.807], [8.543, 2.496, 7.029], [6.962, 6.324, 7.849], [1.515, 7.2, 5.963], [6.756, 0.891, 5.89], [4.861, 9.972, 9.004], [0.251, 5.099, 10.871], [9.483, 2.369, 10.208], [8.317, 0.044, 14.508], [9.312, 0.175, 5.728], [3.456, 1.791, 11.606], [5.2, 8.955, 15.532], [5.308, 3.468, 10.24], [3.102, 7.544, 6.176], [0.077, 9.11, 12.127], [6.848, 0.72, 14.506], [2.408, 10.054, 12.514], [6.269, 9.425, 9.607], [9.938, 2.7, 14.23], [1.588, 0.292, 10.059], [10.203, 1.637, 8.937], [6.69, 5.454, 9.228], [7.151, 3.464, 12.918], [1.259, 4.335, 5.767], [4.125, 8.691, 8.311], [1.336, 5.606, 9.727], [7.865, 5.227, 6.983], [2.407, 1.551, 6.043], [7.53, 6.759, 16.418], [1.125, 6.113, 13.524], [0.943, 5.465, 8.19], [9.067, 4.085, 7.062], [7.74, 9.167, 9.03], [7.084, 4.679, 11.794], [0.387, 9.993, 7.593], [9.297, 10.048, 11.647], [10.043, 3.802, 15.477], [1.448, 0.438, 5.347], [9.37, 1.105, 11.275], [1.142, 5.237, 12.203], [7.754, 7.709, 8.282], [10.467, 3.494, 10.768], [8.077, 10.421, 8.048], [6.802, 4.172, 10.224], [4.74, 2.866, 11.673], [0.643, 8.482, 5.41], [5.111, 9.277, 5.971], [0.287, 9.986, 5.97], [4.492, 8.036, 6.855], [2.027, 2.975, 5.31], [0.948, 0.635, 8.594], [1.867, 4.512, 7.27], [2.168, 3.192, 16.375], [8.396, 9.803, 22.408], [8.676, 2.886, 20.257], [4.515, 9.796, 23.894], [9.415, 1.218, 14.677], [9.999, 1.079, 19.788], [8.493, 9.435, 15.637], [8.411, 1.03, 18.481], [2.12, 6.25, 18.591], [0.782, 4.462, 18.082], [4.753, 8.002, 19.79], [0.561, 1.041, 23.505], [2.075, 9.914, 18.505], [7.281, 1.054, 22.125], [3.308, 4.589, 18.423], [5.73, 0.288, 17.741], [5.812, 1.049, 23.518], [7.316, 6.322, 18.516], [3.153, 6.287, 22.414], [8.727, 8.131, 18.253], [1.706, 9.789, 23.932], [0.787, 8.351, 18.016], [4.515, 6.29, 23.896], [3.374, 1.152, 18.367], [1.707, 6.286, 23.933], [9.45, 6.011, 10.996], [6.96, 6.302, 23.946], [1.71, 2.788, 23.932], [3.388, 6.332, 20.287], [4.565, 4.546, 21.93], [0.563, 8.04, 23.509], [4.561, 1.044, 21.933], [0.562, 4.539, 23.508], [2.127, 2.771, 18.534], [3.382, 9.734, 20.159], [4.518, 2.798, 23.887], [8.635, 6.349, 20.224], [7.47, 2.999, 18.475], [10.052, 8.136, 19.805], [3.021, 9.923, 16.541], [4.741, 0.99, 19.814], [0.86, 1.051, 18.213], [9.993, 4.566, 19.803], [9.808, 1.053, 21.921], [3.425, 2.794, 20.283], [9.812, 8.048, 21.925], [4.565, 8.039, 21.936], [9.765, 9.803, 23.879], [5.812, 4.549, 23.52], [8.398, 6.302, 22.414], [6.158, 4.634, 18.268], [7.283, 8.051, 22.128], [6.961, 2.8, 23.94], [6.958, 9.8, 23.937], [5.889, 6.301, 20.069], [4.787, 4.533, 19.794], [0.67, 9.844, 20.078], [2.034, 1.039, 22.117], [9.766, 6.297, 23.887], [5.964, 9.836, 20.109], [8.396, 2.803, 22.409], [3.151, 9.79, 22.415], [8.647, 9.73, 20.281], [7.356, 9.724, 18.634], [0.658, 6.344, 19.927], [9.81, 4.551, 21.924], [2.039, 8.038, 22.124], [7.283, 4.556, 22.13], [2.035, 4.538, 22.119], [0.676, 2.836, 19.997], [9.769, 2.799, 23.881], [5.814, 8.046, 23.523], [3.151, 2.791, 22.41], [1.007, 4.533, 16.197], [6.251, 2.182, 15.25], [5.919, 2.624, 19.744], [4.685, 6.452, 15.604], [4.571, 1.563, 15.446], [10.146, 6.651, 14.009], [2.817, 3.011, 14.185], [1.865, 5.082, 14.562], [4.149, 3.872, 12.744], [6.196, 7.266, 15.368], [8.674, 4.646, 18.286], [3.076, 7.811, 15.756], [6.421, 3.681, 14.358], [3.352, 7.847, 18.179], [6.882, 7.248, 13.781], [4.685, 10.458, 16.363], [6.154, 8.056, 18.303], [0.956, 9.114, 14.781], [8.73, 3.223, 13.205], [9.855, 7.899, 16.18], [7.133, 2.485, 16.647], [8.543, 7.167, 12.531]]}, "structure_after_r2SCAN": {"cell_angstrom": [10.5, 10.5, 29.0], "elements": "Si O O O O Si O Si O O O O O O O O Si O O O O Si Si O Si Si Si Si O O O O O O O O O Si O O O Si Si O O O Si O Si Si Si Si O O Si O O O O O O O Si Si O O Si Si O Si O O Hf O O O Hf O O Hf O Hf Hf Hf O O O Hf Hf Hf O O O O O O O O O O O Hf O Hf Hf O O O Hf Hf O Hf O Hf O O O O O Hf Hf O O O O O Hf O O O O Hf Hf O Hf O O O O O O O Hf Hf Ge Ge O O O O Ho O O Ge O Ho O O O Ge O O O Ho O Ho", "tags": "1111100110011010000000000111011101111111110010011001101101101011000000012121111111212112121212121221222211211111112122222122211122122111222212221111111111111111111111", "positions_angstrom": [[1.262, 9.174, 13.181], [6.125, 2.376, 12.178], [8.357, 9.999, 12.983], [1.983, 7.665, 13.207], [4.049, 10.253, 10.334], [8.188, 0.898, 6.703], [1.486, 5.811, 5.054], [2.814, 0.407, 11.107], [1.186, 6.627, 16.402], [5.612, 6.841, 7.05], [10.018, 4.666, 8.313], [7.989, 3.116, 9.787], [0.812, 2.662, 13.521], [2.063, 1.444, 7.674], [8.64, 9.202, 10.427], [3.98, 1.221, 5.725], [5.26, 0.381, 6.296], [0.76, 6.857, 7.369], [5.217, 0.581, 7.896], [10.128, 4.132, 5.807], [8.543, 2.496, 7.029], [6.962, 6.324, 7.849], [1.515, 7.2, 5.963], [6.756, 0.891, 5.89], [4.861, 9.972, 9.004], [0.2, 5.187, 10.841], [9.466, 2.45, 10.148], [8.251, 0.284, 14.484], [9.312, 0.175, 5.728], [3.412, 1.869, 11.452], [5.084, 9.187, 15.325], [5.268, 3.481, 10.126], [3.102, 7.544, 6.176], [0.028, 9.242, 12.07], [6.788, 0.964, 14.43], [2.37, 10.191, 12.502], [6.261, 9.418, 9.6], [9.873, 2.894, 14.169], [1.573, 0.273, 10.039], [10.227, 1.68, 8.917], [6.632, 5.473, 9.183], [7.08, 3.575, 12.82], [1.259, 4.335, 5.767], [4.125, 8.691, 8.311], [1.323, 5.648, 9.717], [7.865, 5.227, 6.983], [2.407, 1.551, 6.043], [7.418, 7.03, 16.265], [1.063, 6.302, 13.452], [0.943, 5.465, 8.19], [9.067, 4.085, 7.062], [7.73, 9.169, 9.026], [7.031, 4.742, 11.67], [0.387, 9.993, 7.593], [9.241, 10.175, 11.631], [9.951, 4.073, 15.337], [1.448, 0.438, 5.347], [9.31, 1.21, 11.219], [1.078, 5.378, 12.168], [7.754, 7.709, 8.282], [10.418, 3.582, 10.745], [8.077, 10.421, 8.048], [6.756, 4.18, 10.143], [4.664, 2.953, 11.574], [0.643, 8.482, 5.41], [5.111, 9.277, 5.971], [0.287, 9.986, 5.97], [4.492, 8.036, 6.855], [2.027, 2.975, 5.31], [0.948, 0.635, 8.594], [1.867, 4.512, 7.27], [2.052, 3.46, 16.278], [8.196, 10.146, 22.238], [8.488, 3.224, 20.095], [4.315, 10.139, 23.724], [9.364, 1.433, 14.691], [9.817, 1.412, 19.623], [8.378, 9.69, 15.629], [8.242, 1.366, 18.32], [1.945, 6.59, 18.457], [0.624, 4.79, 17.933], [4.595, 8.334, 19.613], [0.361, 1.385, 23.335], [1.905, 10.264, 18.33], [7.08, 1.397, 21.955], [3.139, 4.931, 18.267], [5.604, 0.582, 17.501], [5.612, 1.392, 23.348], [7.154, 6.644, 18.362], [2.953, 6.63, 22.244], [8.599, 8.433, 18.094], [1.506, 10.132, 23.762], [0.677, 8.613, 17.896], [4.315, 6.634, 23.726], [3.218, 1.471, 18.197], [1.507, 6.63, 23.763], [9.407, 6.11, 10.927], [6.76, 6.646, 23.776], [1.51, 3.131, 23.762], [3.201, 6.683, 20.126], [4.365, 4.89, 21.761], [0.363, 8.383, 23.339], [4.361, 1.387, 21.763], [0.362, 4.883, 23.338], [1.967, 3.089, 18.403], [3.2, 10.056, 19.969], [4.318, 3.142, 23.718], [8.449, 6.679, 20.066], [7.297, 3.337, 18.332], [9.889, 8.465, 19.664], [2.91, 10.178, 16.374], [4.572, 1.314, 19.659], [0.694, 1.383, 18.051], [9.814, 4.898, 19.651], [9.608, 1.397, 21.751], [3.244, 3.131, 20.115], [9.612, 8.391, 21.756], [4.365, 8.382, 21.766], [9.565, 10.146, 23.709], [5.612, 4.892, 23.35], [8.198, 6.646, 22.244], [5.992, 4.966, 18.124], [7.083, 8.394, 21.958], [6.761, 3.144, 23.77], [6.758, 10.144, 23.768], [5.709, 6.64, 19.906], [4.609, 4.868, 19.629], [0.497, 10.184, 19.899], [1.834, 1.382, 21.947], [9.566, 6.64, 23.717], [5.793, 10.177, 19.902], [8.196, 3.147, 22.24], [2.951, 10.133, 22.245], [8.468, 10.059, 20.102], [7.215, 10.041, 18.428], [0.474, 6.664, 19.788], [9.61, 4.894, 21.755], [1.839, 8.381, 21.954], [7.083, 4.899, 21.96], [1.835, 4.882, 21.949], [0.49, 3.167, 19.842], [9.568, 3.142, 23.711], [5.614, 8.39, 23.353], [2.951, 3.134, 22.24], [0.902, 4.81, 16.08], [6.127, 2.424, 15.123], [5.732, 2.948, 19.571], [4.593, 6.684, 15.403], [4.446, 1.798, 15.226], [10.079, 6.852, 13.898], [2.728, 3.245, 14.117], [1.821, 5.294, 14.486], [4.038, 3.985, 12.594], [6.103, 7.488, 15.173], [8.518, 4.972, 18.122], [3.007, 8.041, 15.669], [6.315, 3.905, 14.207], [3.254, 8.102, 17.974], [6.858, 7.448, 13.619], [4.571, 10.688, 16.144], [6.011, 8.378, 18.131], [0.84, 9.294, 14.716], [8.649, 3.328, 13.126], [9.762, 8.14, 16.09], [6.969, 2.82, 16.512], [8.535, 7.353, 12.413]]}, "notes_on_the_results": {"known_limit": "Where our DFT code holds a lanthanide's 4f shell in the core, it uses pslibrary's PAW files with an added f projector. That projector was set by agreement with VASP, so a repeat in VASP isn't wholly independent. "}, "run_times": ["melt and quench of 2 cells with the learned potential PET-MAD, 64 runs (166 atoms): 2,345 to 5,804 s each on 4 vCPUs (AMD EPYC, Intel Xeon).", "r²SCAN relaxation in our DFT code, 127 runs (166 atoms): 104 to 1,293 s each on 16 vCPUs (AMD EPYC, Intel Xeon).", "HSE06 single point in our DFT code, 4 runs (166 atoms): 643 to 992 s each on 16 vCPUs (AMD EPYC)."]}